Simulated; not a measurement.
{"property": "core-level binding energies and their shifts (XPS)", "surface": "hydroxylated α-Al₂O₃(0001), with 15.3 bridging OH per nm²", "species": "MoCl5 (molybdenum pentachloride), after a reaction on the surface. It has become Cl5HMoO (with OH from the slab, with no bond to the surface). Within the slab 2 Al–O bonds opened.", "structure_from": "r²SCAN+rVV10 in our DFT code relaxed it, after a search with a learned potential. That search was for the whole adsorbate and met this product on the way, so other products may lie lower, and the barrier to it wasn't calculated. In that functional it lies at -1.28 eV from the clean slab and the free adsorbate.", "series": ["Core levels of the products of the adsorption of compounds of Mo on hydroxylated α-Al₂O₃(0001), with 15.3 bridging OH per nm², changing the ligands", "Core levels of the products of the adsorption of the compounds MCl5 on hydroxylated α-Al₂O₃(0001), with 15.3 bridging OH per nm², changing the central atom M", "Core levels of the products of the adsorption of MoCl5 on hydroxylated crystalline oxides, changing the oxide", "Core levels of the products of the adsorption of MoCl5 on the metals, nitrides and oxides that meet in selective deposition, changing the surface", "Core levels of the products of the adsorption of MoCl5 on α-Al₂O₃(0001), changing how the surface is ended"], "slab": "The slab was cut from the bulk crystal, with 4 Al–O₃–Al layers, of which the lowest is held. Each outer Al was replaced by three H. Its back is bare and relaxed. Here its cell has 49 Al, 84 O, 21 H, Mo and 5 Cl in all, on 1.37 nm², which makes 0.73 of the added species per nm².", "definition": "A binding energy is the energy that takes one electron out of that atom's core shell, with the other electrons relaxed and the nuclei held, as in the main line of an X-ray photoelectron spectrum (XPS). It counts from the clean face's vacuum level, with the substrate's own lines held where they are on the clean face, as spectra are aligned in practice. A measured spectrum counts from the sample's Fermi level, and so lies several eV lower, so it's the distances between the lines here, the substrate's included, that compare with one. A shift is this line less the other, so that a positive one is a higher binding energy. Its initial-state part is the change in the depth of the shell's Kohn–Sham level without a hole, and its final-state part is the rest, which is negative where the hole is better screened. Satellites, multiplets and vibrations are left out.", "method": "Plane-wave PAW DFT in VASP 6.6.1, in r²SCAN, HSE06 and PBEsol, all on that one structure, with a cutoff of 450 eV, real-space projectors, Gaussian smearing of 0.05 eV, the Γ point, and the Coulomb kernel cut off across the vacuum. The PAW files are Al_GW, O, H, Mo_sv and Cl_GW. Each energy is the difference of two self-consistent total energies, with and without the hole (ΔSCF). The hole is spherical and has no spin, and the rest of the core is frozen. The runs are spin-polarised, with the total moment held at 1 μB. The electron leaves the slab. Our own classical correction turns the thin slab, with a hole in every cell, into a thick solid with one hole. It treats the hole as a charge in a layered dielectric (after Komsa and Pasquarello, Phys. Rev. Lett. 110, 095505, 2013), whose permittivity is the slab's own answer to a field in r²SCAN. With a hole the bands' fillings are held, with few or no empty bands, so VASP's warnings of too few bands and of their order are expected. The energy is minimised until a step gains under 3 meV, or for at most 21 steps (twice, if those still gain over 30), in PBEsol from the ground state's orbitals, and then in each other functional from the last one's. That aims at the state which grows out of the ground state, though where the hole pulls an empty level down, electrons can drift into it. Charges are Bader's, from critic2, and count the hole's own. They're only a rough guide to a shift, since a hole makes its atom's basin swell, and the border between two atoms of one element moves easily. So a species' gain of Bader electrons overstates what the hole draws from the slab, most of all where its atom is bonded to the surface. A bond here is a distance within about 0.4 Å of the sum of two covalent radii.", "scale": "", "known_errors": "Our lab check was on OH, water and small molecules on oxides, half of them on TiO₂. r²SCAN missed 14 measured shifts between two lines of one element in one sample by 0.30 eV on average, or 11% of their mean size (HSE06 by 0.31 eV and PBEsol by 0.29 eV), and by 1.1 at most, and had the right sign in 14 of the 14 of 0.2 eV or more. It missed 4 distances between lines of unlike elements by 0.34 eV on average, or 0.16% (HSE06 by 0.26 eV and PBEsol by 0.53 eV), and by 0.5 at most. That met our own marks. It had no case like this one, with such a species on this sort of substrate, so these values' errors may be larger. A transition metal's own line in a compound is less sure: r²SCAN missed 6 measured shifts of Ti, Cr, Fe and Co between gases by 0.45 eV on average, or 18% (HSE06 by 0.30 eV). The scale of Mo and Al is set in a metallic crystal, and carries over to other materials less well. On such scales r²SCAN's binding energies of gases were off from measurements by -0.1 to +0.1 eV for Sn, -1.2 to -0.3 eV for Ti, -1.1 to -0.3 eV for Cr, +0.3 to +0.4 eV for Fe and +0.2 to +0.9 eV for Co (at most 0.3%), and no other element was tested. A distance between such a line and another element's has that error too, and shifts between like compounds should be surer. On the molecules by which we chose the PAW files, r²SCAN's shifts differed on average from those of all-electron PySCF, whose whole core relaxes, by 0.17 eV for Mo (3%; 4 molecules; 0.04 eV in the final-state part alone), 0.09 eV for Cl (3%; 7 molecules; 0.03 eV in the final-state part alone), 0.03 eV for O (2%; 8 molecules; 0.05 eV in the final-state part alone) and 0.15 eV for Al (6%; 6 molecules; 0.09 eV in the final-state part alone). In tests on a few insulators and semiconductors, a line moved by 0.03 eV on average and 0.16 at most with the holes twice as far apart, at the same coverage (21 holes, in PBEsol); by 0.03 eV on average and 0.10 at most with a thicker slab (9 holes, in PBEsol); by 0.01 eV on average and 0.08 at most with a finer k-mesh (15 holes, in PBEsol); by 0.03 eV on average and 0.13 at most with a cutoff of 600 eV and exact projectors (9 holes, in r²SCAN). Between our thin slabs of one compound, the distance of the substrate's own lines from each other varies by up to about 0.4 eV (0.7 in SrTiO₃). No shift of a surface species from a free molecule was checked against measurements, and such a one also has the error of the face's vacuum level. The lines are for this coverage, and include the field of the species in the other cells. In three PBEsol tests outside metals, a quarter of the coverage moved a line by 0.14 to 0.37 eV, or 14 to 27% of the species' change to the vacuum level. A line also depends on its structure: bonds 0.02 Å shorter moved one molecule's Hf 4f by 0.22 eV.", "substrate": {"about": "Its own lines are of a hole on one atom near the clean slab's middle, which is only 4 Å under its outermost atoms, moved by their initial-state shifts to the mean of that element's atoms there.", "binding_energy_eV": {"Al 2p3/2": {"r²SCAN": 77.52, "HSE06": 77.42, "PBEsol": 77.28}, "O 1s": {"r²SCAN": 534.24, "HSE06": 534.16, "PBEsol": 534.34}}, "standard_deviation_of_those_atoms'_levels_in_r²SCAN_eV": {"Al": 0.13, "O": 0.04}, "electronic_permittivity_in_the_slab's_middle_in_r²SCAN": 3.2, "change_of_the_vacuum_level_from_the_clean_face's_in_r²SCAN_eV": 1.86}, "lines": [{"line": "Mo 3d5/2", "atom": "Mo1", "which_is": "Mo in Cl5Mo, bonded to 5 Cl, and to O of the surface", "atoms_like_it_with_itself": 1, "bond_lengths_ang": {"Cl": [2.28, 2.36, 2.38, 2.38, 2.39], "surface O": [1.9]}, "height_over_the_clean_face's_outermost_heavy_atom_ang": 2.8, "doubt": "The atom has a moment, so its measured line is split by the hole's spin, and this is only about the mean of those parts.", "binding_energy_eV": {"r²SCAN": null, "HSE06": null, "PBEsol": null}}, {"line": "Cl 2p3/2", "atom": "Cl2", "which_is": "Cl in Cl5Mo, bonded to Mo", "atoms_like_it_with_itself": 5, "bond_lengths_ang": {"Mo": [2.36]}, "hydrogen_bonds": ["accepted from O, 2.12 Å from the H"], "height_over_the_clean_face's_outermost_heavy_atom_ang": 2.9, "binding_energy_eV": {"r²SCAN": 202.56, "HSE06": 202.62, "PBEsol": 202.57}, "shifts": [{"from": "free HCl's Cl bonded to H", "eV": {"r²SCAN": -4.83, "HSE06": -4.77, "PBEsol": -4.82}, "initial-state_part_in_r²SCAN_eV": -2.0, "final-state_part_in_r²SCAN_eV": -2.83}], "in_r²SCAN": {"bader_charge_without_and_with_the_hole_e": [-0.53, 0.06], "species'_gain_of_bader_electrons_with_the_hole": 0.19, "range_of_the_like_atoms'_initial-state_shifts_from_this_one_eV": [-0.28, 0.19], "correction_for_the_hole's_images_already_included_eV": 2.56}}, {"line": "O 1s", "atom": "O3", "which_is": "surface O bonded to H, and to Mo of the species", "atoms_like_it_with_itself": 1, "bond_lengths_ang": {"H": [1.04], "species Mo": [1.9]}, "hydrogen_bonds": ["donated to O, 1.56 Å from the H"], "height_over_the_clean_face's_outermost_heavy_atom_ang": 0.9, "binding_energy_eV": {"r²SCAN": 535.48, "HSE06": 535.47, "PBEsol": 535.48}, "shifts": [{"from": "the substrate's own line", "eV": {"r²SCAN": 1.24, "HSE06": 1.31, "PBEsol": 1.14}, "initial-state_part_in_r²SCAN_eV": 2.19, "final-state_part_in_r²SCAN_eV": -0.95}], "in_r²SCAN": {"bader_charge_without_and_with_the_hole_e": [-1.19, -0.8], "correction_for_the_hole's_images_already_included_eV": 2.48}}, {"line": "Al 2p3/2", "atom": "Al4", "which_is": "surface Al bonded to 5 O", "atoms_like_it_with_itself": 2, "bond_lengths_ang": {"O": [1.78, 1.85, 1.85, 1.85, 1.91]}, "height_over_the_clean_face's_outermost_heavy_atom_ang": -1.4, "binding_energy_eV": {"r²SCAN": 77.93, "HSE06": 77.87, "PBEsol": 77.7}, "shifts": [{"from": "the substrate's own line", "eV": {"r²SCAN": 0.41, "HSE06": 0.45, "PBEsol": 0.42}, "initial-state_part_in_r²SCAN_eV": 0.28, "final-state_part_in_r²SCAN_eV": 0.13}], "in_r²SCAN": {"bader_charge_without_and_with_the_hole_e": [2.5, 2.96], "range_of_the_like_atoms'_initial-state_shifts_from_this_one_eV": [0.0, 0.08], "correction_for_the_hole's_images_already_included_eV": 2.24}}], "agreement_of_the_functionals": {"shifts_whose_sign_they_agree_on": 3, "shifts_whose_sign_they_disagree_on": 0, "their_mean_span": "0.09 eV, or 4% of the shifts' mean size"}, "clean_face's_top_atoms'_binding_energies_in_r²SCAN_eV": ["O bonded to H and 2 Al, 0.0 Å deep: 535.89", "Al bonded to 6 O, 0.9 Å deep: 77.47", "Al bonded to 6 O, 1.2 Å deep: 77.80", "O bonded to 4 Al, 2.2 Å deep: 534.48"], "structure": {"about": "In Å, with z along the outward normal. The atoms with lines are numbered, and the rest of the species and the slab's nearest atoms follow.", "cell_ang": [[12.576, 0.0, 0.0], [-6.288, 10.891, 0.0], [0.0, 0.0, 22.0]], "atoms": ["Mo1 0.00 0.00 0.00", "Cl2 -0.87 -2.19 0.10", "O3 0.11 0.06 -1.90", "Al4 -1.89 0.67 -4.21", "Cl 0.89 2.20 0.06", "Cl 2.21 -0.91 0.01", "Cl -2.23 0.85 -0.03", "Cl 0.06 0.07 2.28", "H 0.98 0.46 -2.31", "O -3.41 1.08 -5.03", "O -0.61 1.74 -5.00", "O -1.33 -0.94 -4.93", "O -1.90 1.98 -2.91", "O -2.89 -0.33 -2.93", "H -0.93 -2.69 -1.95", "H 0.84 2.76 -1.99", "H -1.88 1.82 -1.96", "H 1.77 -1.83 -1.96", "H -2.77 -0.07 -2.01", "H 2.85 0.25 -1.95", "Al 0.06 -1.55 -3.77", "O 2.46 0.54 -2.79", "O 1.57 -1.93 -2.90", "Al -4.50 0.11 -3.72", "Al -0.85 3.21 -3.71", "O 0.69 2.76 -2.94", "O -1.12 -2.53 -2.89", "O -2.26 3.67 -4.98", "Al -3.59 2.72 -5.85", "H -4.18 2.29 -2.80", "O -4.19 -1.33 -4.98", "Al -2.68 -1.98 -5.83"]}, "run_times": ["the ground state of a slab in VASP, in PBEsol and then r²SCAN and then HSE06, with its answer to a field (160 atoms): 2,661 s on 16 vCPUs (Intel Xeon).", "a core hole of a slab in VASP, in PBEsol and then r²SCAN and then HSE06, 4 runs (160 atoms): 1,714 to 5,104 s each on 16 vCPUs (AMD EPYC, Intel Xeon).", "a core hole of a slab in VASP, in r²SCAN and then HSE06 (160 atoms): 6,068 s on 16 vCPUs (Intel Xeon)."]}